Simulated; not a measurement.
{"formula": "Ru2HfSn", "space_group": "Fm-3m", "property": "relaxed structure and ground state", "method": {"name": "PBE", "program": "dft", "in_general": "The crystal is relaxed with density functional theory in a plane-wave PAW code, using PBE, a GGA functional, with spin. DFT starts from a learned potential's guess (PET-MAD or PET-OMat) where that lies near the starting structure, and from the starting structure too where the guess goes far. A few collinear magnetic orders are tried wherever a moment survives, and the relaxation keeps the starting symmetry unless such an order lowers it. All this is at 0 K, for perfectly ordered crystals, without zero-point energy, spin–orbit coupling, a Hubbard U or long-range dispersion forces."}, "structure": {"cell": {"a": 6.448}, "sites": [["Ru", "8c", 0.25, 0.25, 0.25], ["Hf", "4a", 0, 0, 0], ["Sn", "4b", 0.5, 0.5, 0.5]], "relaxed_in": "PBE", "starting_structure": "a calculated one from the Materials Project", "before_relaxation": {"space_group": "Fm-3m", "cell": {"a": 6.402}, "sites": [["Ru", "8c", 0.25, 0.25, 0.25], ["Hf", "4a", 0, 0, 0], ["Sn", "4b", 0.5, 0.5, 0.5]]}}, "values": {"volume_Å3_per_atom": 16.75, "density_g_per_cm3": 12.37, "formation_energy_eV_per_atom": -0.587, "band_gap_eV": 0.0, "magnetic_order": "none"}, "notes_on_the_results": {"notes": ["Relaxed Ru₂HfSn: space group Fm-3m, 4 atoms in the primitive cell, 16.75 Å³ per atom, 12.37 g/cm³", "Neighbours: Ru has 4 Hf at 2.79 Å, 4 Sn at 2.79 Å and 6 Ru at 3.22 Å. Hf has 8 Ru at 2.79 Å and 6 Sn at 3.22 Å. Sn has 8 Ru at 2.79 Å and 6 Hf at 3.22 Å.", "Formation energy: −0.587 eV per atom, from hcp Ru (space group P6_3/mmc), hcp Hf (space group P6_3/mmc) and grey Sn (space group Fd-3m).", "Magnetism: no moments. No lower state came from starting with parallel spins.", "Band gap (PBE): none, as the valence and conduction bands overlap, by at least 0.25 eV. The density of states at the Fermi level, averaged over about 0.1 eV, is 0.06 per eV per atom."]}, "run_times": {"this_calculation": ["The learned potential PET-MAD, first guess at the structure, which DFT may not use (4 atoms): 13 s on 4 vCPUs (AMD EPYC).", "PBE single point, 4 runs (4 atoms): from 4 s (5×5×5 k-mesh, spin-polarised) to 6 s (8×8×8 k-mesh, spin-polarised, light settings) on 4 vCPUs, summing to 20 s.", "PBE relaxation, 2 runs (4 atoms): 5 s (8×8×8 k-mesh, 5 steps) and 15 s (15×15×15 k-mesh, 3 steps) on 4 vCPUs.", "PBE single point with band energies, 3 runs (4 atoms, 9×9×9 k-mesh): from 5 s (bands at 5 k-points) to 12 s (bands at 332 k-points) on 4 vCPUs (Intel Xeon), summing to 26 s.", "Together these used 5.3 vCPU-minutes."]}}